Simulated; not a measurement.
{"formula": "Zr2Ni9Zn", "space_group": "P4/mmm", "property": "electric field gradients and quadrupole couplings", "method": {"name": "r²SCAN", "program": "our DFT code", "known_error": "In our tests on 74 crystals, none a known magnet or with a U, 83 quadrupole couplings lay typically 10% from the measured ones, but small ones can be far off, and in four salts with nearly degenerate d orbitals Fe's Mössbauer splittings were mostly 1.6 to 3 times too large."}, "notes": ["The gradients are for atoms at rest. Vzz is the tensor's principal value of largest size. A coupling is the size of eQVzz/h, for the isotope's tabulated quadrupole moment Q (Stone, IAEA, INDC(NDS)-0833, 2021). A site's number counts its element's sites in the structure's order.", "The gradient at Ni1, Ni2, Ni3 and Ni4 is less sure than the known error says. In our repeats of gradients over 0.3 × 10²¹ V/m² that passed our other checks, our DFT code's and VASP's sizes differed by over a quarter at 17 of 48 sites of Ni and 12 of 44 of Ir, against 4% of all others.", "The gradients are those of the magnetic state, whose order, uneven filling of the orbitals or slight distortion can give a site a gradient or an asymmetry that the structure's symmetry forbids. Where it makes a site's atoms differ, the largest is given. An NQR line leaves out the hyperfine field of that order, which would split it.", "The remaining notes are on the crystal's structure and ground state.", "r²SCAN can give a metal moments that are too large, or that the real one lacks, and can choose the wrong order."], "caution": "Some of these results are doubtful; see the notes after them.", "structure": {"cell": {"a": 3.683, "c": 10.807}, "sites": [["Zr", "2g", 0, 0, 0.3248], ["Ni", "1c", 0.5, 0.5, 0], ["Ni", "2e", 0, 0.5, 0.5], ["Ni", "2h", 0.5, 0.5, 0.328], ["Ni", "4i", 0, 0.5, 0.1535], ["Zn", "1a", 0, 0, 0]], "relaxed_in": "r²SCAN", "starting_structure": "a calculated one from the Alexandria database"}, "values": {"sites": {"Zr": {"Vzz_1e21_V_per_m2": 0.2, "asymmetry": 0.0, "isotope": "91Zr", "quadrupole_coupling_size_MHz": 0.863, "highest_NQR_line_MHz": 0.259}, "Ni1": {"Vzz_1e21_V_per_m2": 2.58, "asymmetry": 0.0, "isotope": "61Ni", "quadrupole_coupling_size_MHz": 10.1, "highest_NQR_line_MHz": 5.06}, "Ni2": {"Vzz_1e21_V_per_m2": -3.06, "asymmetry": 0.18, "isotope": "61Ni", "quadrupole_coupling_size_MHz": 12.0, "highest_NQR_line_MHz": 6.03}, "Ni3": {"Vzz_1e21_V_per_m2": -4.4, "asymmetry": 0.0, "isotope": "61Ni", "quadrupole_coupling_size_MHz": 17.2, "highest_NQR_line_MHz": 8.62}, "Ni4": {"Vzz_1e21_V_per_m2": -1.28, "asymmetry": 0.28, "isotope": "61Ni", "quadrupole_coupling_size_MHz": 5.0, "highest_NQR_line_MHz": 2.53}, "Zn": {"Vzz_1e21_V_per_m2": -0.3, "asymmetry": 0.0, "Vzz_axis": "along c", "isotope": "67Zn", "quadrupole_coupling_size_MHz": 0.891, "highest_NQR_line_MHz": 0.267}}}, "ground_state": {"method": "r²SCAN", "program": "our DFT code", "energy_above_hull_meV_per_atom": 37, "magnetic_order": "ferromagnetic", "kind_of_order_is_decided_in_this_method": false}, "notes_on_the_results": {"notes": ["At Zr, Ni1, Ni2, Ni3 and Ni4, a coarser mesh of k-points may change the gradient by up to a quarter, or by 0.04 × 10²¹ V/m² where it is small.", "The remaining notes are on the crystal's structure and ground state.", "The magnetic order is undecided, since the lowest states are too close to rank with confidence."]}, "run_times": {"this_property": ["Our DFT code, r²SCAN single point with electric field gradients, 2 runs (12 atoms, spin-polarised): 53 s (588 k-points) and 60 s (1,296 k-points) on 16 vCPUs (Intel Xeon)."]}}